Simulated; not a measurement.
{"material": "amorphous Si₀.₈Ga₀.₂O₁.₉ on monolayer WS₂", "family": "amorphous insulators on monolayer channels", "design": {"channel": "WS2", "host": "Si", "guest": "Ga", "share": 0.2, "nitrogen": 0}, "what": "one periodic stack of amorphous Si₀.₈Ga₀.₂O₁.₉ and monolayer WS₂, with two interfaces", "formula": "Ga8W12H8O80S24Si32", "method": "A stack is periodic, with one perfect trigonal prismatic sheet of 12 formula units between the two faces of a film of the insulator. The film was melted and quenched alone by the learned potential PET-MAD, with every mass set to 25 u, and four hydrogens on each face, which extra anions balance (two H₂O in an oxide). Restraints kept it within 21 Å, the anions apart, and each hydrogen on an anion near its face. That potential, with D3's dispersion, laid the sheet on the film and set the stack's height. Then r²SCAN+rVV10 relaxed its atoms for up to about eight steps at Γ, and r²SCAN at one other k-point lined up the sheet and the film's middle by the potentials at their atoms. The insulator's edges are medians over 6 cells of the glass alone, which PET-MAD quenched and r²SCAN relaxed. They are from PBE0 with 1/ε∞ of exact exchange, in one snapshot of PET-MAD's zero-point and 300 K vibrations. The sheet is cut from the 2H crystal, as r²SCAN+rVV10 relaxes that. Its edges are the free sheet's in HSE06, each moved as spin–orbit coupling moves r²SCAN's. The code is our DFT code, but for the crystal, the spin–orbit shifts and the glass's ε∞, which are VASP's.", "check_against_measurements": {"summary": "This method failed its check, against 20 barriers for holes by photoemission on MoS₂ and WS₂ of one or more layers. A change of insulator was 1.31 eV off (root mean square), where 0.5 was allowed and predicting no change gives 1.28. The values were 1.0 eV off, and the worst, one each of TiO₂ and ZnO, 2.5 eV. Three changes of channel on silica were 0.95 eV off, against 0.57. Six conduction edges by internal photoemission were from 0.4 eV too low to 1.4 eV too high. These figures are from before hydrogen was tethered to the anions in the melt. The channel's gap, which the barrier for electrons subtracts, is unchecked, as are the density, the permittivity and the bonds.", "properties": {}}, "caveats": ["The barriers rest on the dipoles of the film's faces, which the potential and the assumed amount of hydrogen set, and the standard errors leave that out. The potential feels no long-range field, and nothing keeps a film unpolarised. So a stack's barriers are for the film's middle, between faces whose own can differ by 2 eV. An insulator that is grown on a sheet may meet it quite differently, and its screening of the sheet's gap isn't included.", "A stack has a gap if r²SCAN gives it over 0.3 eV at its one k-point. The others are averaged in, and the mean is unsound if they are the majority.", "By our own rule, a cell is partly crystallised if its cations' strongest Bragg peak is over half a perfect crystal's. Glassy ones have 0.15 to 0.4 of it, and some lie between.", "The hybrid's gaps of these glasses can miss those of real films by about 2 eV either way. Silica's is 9.9 eV against a measured 8.9 (Afanas'ev and Stesmans, 2000).", "The quick quench leaves defects in some films, such as molecules of water, or silicon with under four anions."], "against_photoemission": "This very pair wasn't compared. In the check's SiO₂ on monolayer WS₂, the barrier for holes is 0.97 eV above one group's measured value. In the check's SiO₂ on multilayer WS₂, the insulator's conduction edge over the channel's valence edge is 0.59 eV above one group's measured value, and the barrier for holes is 0.85 eV above one group's measured value. This design may miss by another amount.", "this_stack": {"electron_barrier_ev": 0.517, "hole_barrier_ev": 5.615, "r2scan_gap_at_one_k_point_ev": 1.726}, "mean_of_all_stacks": {"electron_barrier_ev": 1.771, "hole_barrier_ev": 4.358, "percent_with_a_gap": 93.75}, "partly_crystallised": false, "strongest_bragg_peak_of_the_cations": 0.268, "closest_pair_across_without_hydrogen": {"atoms": "S–O", "angstrom": 2.97}, "hydrogens_on_no_anion": 0, "oxygens_with_two_or_more_hydrogens": 1, "silicons_with_under_four_anions": 0, "quench_ps": 13.8, "structure_from_learned_potential": {"lattice_angstrom": [[10.97, 0.0, 0.0], [-5.485, 9.5, 0.0], [0.0, 0.0, 25.916]], "sites_fractional": [["W", 0.1665, 0.6492, 0.0652], ["S", 0.8329, 0.3158, 0.0048], ["S", 0.8326, 0.3172, 0.1253], ["W", 0.3328, 0.9841, 0.0661], ["S", 0.0004, 0.6502, 0.0047], ["S", 0.0006, 0.6497, 0.1244], ["W", 0.166, 0.1499, 0.0659], ["S", 0.833, 0.8169, 0.0049], ["S", 0.8326, 0.8165, 0.1252], ["W", 0.3327, 0.4827, 0.0654], ["S", 0.0004, 0.1498, 0.0053], ["S", 0.9986, 0.15, 0.1259], ["W", 0.5001, 0.8171, 0.0656], ["S", 0.166, 0.4823, 0.0051], ["S", 0.1659, 0.483, 0.1256], ["W", 0.4992, 0.3169, 0.0654], ["S", 0.167, 0.9839, 0.0053], ["S", 0.1651, 0.9825, 0.1261], ["W", 0.6662, 0.6496, 0.0651], ["S", 0.332, 0.3156, 0.0054], ["S", 0.3335, 0.3176, 0.126], ["W", 0.833, 0.9837, 0.0652], ["S", 0.4993, 0.6504, 0.0052], ["S", 0.5, 0.65, 0.1255], ["W", 0.6663, 0.1498, 0.0653], ["S", 0.3328, 0.8177, 0.0067], ["S", 0.3326, 0.8164, 0.1259], ["W", 0.8328, 0.4829, 0.0648], ["S", 0.4992, 0.1501, 0.0055], ["S", 0.5005, 0.1513, 0.1258], ["W", 0.9998, 0.8168, 0.0651], ["S", 0.6657, 0.4829, 0.0047], ["S", 0.6667, 0.4834, 0.1249], ["W", 0.9993, 0.3159, 0.0653], ["S", 0.6662, 0.9833, 0.0051], ["S", 0.6667, 0.9838, 0.1257], ["O", 0.1524, 0.8199, 0.7277], ["Ga", 0.0094, 0.3279, 0.6473], ["O", 0.2962, 0.3229, 0.2869], ["Si", 0.8909, 0.6057, 0.3609], ["Si", 0.3919, 0.1404, 0.5325], ["Si", 0.6681, 0.3815, 0.5247], ["O", 0.8506, 0.2903, 0.6174], ["Ga", 0.0099, 0.1271, 0.8649], ["Si", 0.5872, 0.7683, 0.3101], ["O", 0.3334, 0.6898, 0.5969], ["O", 0.4362, 0.0415, 0.5662], ["O", 0.9819, 0.7755, 0.8043], ["O", 0.0055, 0.7476, 0.3306], ["O", 0.8104, 0.0763, 0.3611], ["O", 0.8193, 0.4102, 0.499], ["O", 0.169, 0.8115, 0.5944], ["O", 0.1699, 0.84, 0.8797], ["Si", 0.3101, 0.8248, 0.8769], ["O", 0.541, 0.4865, 0.2369], ["O", 0.5286, 0.2522, 0.4984], ["O", 0.8461, 0.8363, 0.4943], ["O", 0.9797, 0.1695, 0.6891], ["O", 0.8628, 0.6309, 0.2197], ["Si", 0.7264, 0.0861, 0.3107], ["Si", 0.725, 0.358, 0.3511], ["O", 0.6562, 0.866, 0.669], ["O", 0.0542, 0.9878, 0.7136], ["O", 0.0858, 0.5435, 0.4574], ["O", 0.0692, 0.1448, 0.5365], ["Si", 0.494, 0.4045, 0.3891], ["Si", 0.2298, 0.2094, 0.3348], ["O", 0.4559, 0.4557, 0.8947], ["O", 0.0655, 0.5389, 0.5584], ["O", 0.2555, 0.0398, 0.4991], ["O", 0.0069, 0.717, 0.5118], ["Si", 0.0152, 0.0482, 0.6642], ["Si", 0.1914, 0.9818, 0.7314], ["O", 0.9544, 0.9373, 0.3747], ["O", 0.5031, 0.1592, 0.7869], ["Si", 0.3978, 0.7746, 0.7689], ["O", 0.1918, 0.044, 0.3265], ["Si", 0.0796, 0.904, 0.3604], ["Si", 0.9503, 0.1436, 0.4987], ["Si", 0.7249, 0.8109, 0.6288], ["O", 0.3537, 0.3029, 0.8045], ["O", 0.8392, 0.6478, 0.4116], ["O", 0.9527, 0.4369, 0.2455], ["O", 0.1517, 0.149, 0.631], ["Ga", 0.7196, 0.608, 0.2601], ["O", 0.6006, 0.9237, 0.3004], ["O", 0.3357, 0.8222, 0.8159], ["Si", 0.2553, 0.6319, 0.4695], ["O", 0.5906, 0.7548, 0.3729], ["O", 0.4562, 0.908, 0.7261], ["O", 0.5101, 0.5221, 0.4315], ["O", 0.7405, 0.4316, 0.6727], ["O", 0.8711, 0.1368, 0.8977], ["O", 0.1794, 0.2791, 0.8844], ["O", 0.3357, 0.2707, 0.3846], ["O", 0.2857, 0.783, 0.4958], ["O", 0.6813, 0.2066, 0.3272], ["O", 0.7005, 0.6551, 0.6424], ["O", 0.0831, 0.2038, 0.3475], ["O", 0.6106, 0.158, 0.6673], ["O", 0.7892, 0.0302, 0.513], ["Si", 0.9764, 0.4416, 0.5012], ["O", 0.2727, 0.6171, 0.7528], ["O", 0.3528, 0.6463, 0.4218], ["O", 0.7694, 0.1047, 0.7511], ["O", 0.1029, 0.4975, 0.676], ["O", 0.0102, 0.5671, 0.763], ["O", 0.8866, 0.4535, 0.3744], ["O", 0.7193, 0.7628, 0.2851], ["O", 0.9784, 0.3007, 0.5086], ["O", 0.1801, 0.3806, 0.5955], ["Si", 0.0343, 0.6818, 0.5714], ["O", 0.4394, 0.6303, 0.2872], ["O", 0.5238, 0.4879, 0.3357], ["Si", 0.1936, 0.2298, 0.5769], ["Si", 1.0, 0.705, 0.7519], ["Si", 0.8023, 0.5951, 0.6589], ["O", 0.7629, 0.5088, 0.3161], ["Si", 0.09, 0.8975, 0.8435], ["Ga", 0.1723, 0.8651, 0.4757], ["Si", 0.712, 0.2972, 0.6362], ["O", 0.6534, 0.3292, 0.5835], ["O", 0.343, 0.2479, 0.5616], ["Si", 0.9529, 0.0837, 0.3804], ["Ga", 0.8252, 0.6673, 0.4797], ["O", 0.3288, 0.0918, 0.7031], ["Si", 0.4392, 0.4787, 0.283], ["O", 0.896, 0.9279, 0.6294], ["O", 0.4411, 0.9569, 0.905], ["O", 0.983, 0.1311, 0.4399], ["O", 0.6651, 0.8056, 0.5713], ["O", 0.289, 0.6816, 0.904], ["Si", 0.5149, 0.6736, 0.4246], ["Si", 0.9378, 0.1813, 0.7547], ["O", 0.1521, 0.8737, 0.4085], ["Ga", 0.4922, 0.0948, 0.7203], ["Si", 0.3787, 0.1694, 0.8131], ["Ga", 0.3424, 0.8531, 0.5707], ["Si", 0.1095, 0.5109, 0.7385], ["Ga", 0.6439, 0.9252, 0.7315], ["O", 0.8809, 0.6802, 0.7107], ["O", 0.0316, 0.3508, 0.7606], ["Si", 0.333, 0.3133, 0.8686], ["O", 0.0271, 0.971, 0.8769], ["O", 0.9926, 0.1102, 0.7938], ["O", 0.9025, 0.6218, 0.6083], ["O", 0.6053, 0.3462, 0.3915], ["O", 0.3711, 0.1802, 0.8764], ["Si", 0.7199, 0.8583, 0.5131], ["Si", 0.229, 0.542, 0.5713], ["O", 0.6832, 0.533, 0.5173], ["O", 0.5471, 0.7825, 0.7782], ["O", 0.2788, 0.5374, 0.5133], ["O", 0.8181, 0.1437, 0.2589], ["O", 0.5852, 0.774, 0.4747], ["O", 0.217, 0.017, 0.7973], ["H", 0.925, 0.5059, 0.2357], ["H", 0.8657, 0.2451, 0.2526], ["H", 0.9358, 0.7279, 0.2182], ["H", 0.0393, 0.4885, 0.2644], ["H", 0.7816, 0.0814, 0.881], ["H", 0.2135, 0.5932, 0.8916], ["H", 0.4371, 0.0431, 0.9056], ["H", 0.4305, 0.5233, 0.9065]]}, "structure_after_r2scan": {"lattice_angstrom": [[10.97, 0.0, 0.0], [-5.485, 9.5, 0.0], [0.0, 0.0, 25.916]], "sites_fractional": [["W", 0.1836, 0.643, 0.0665], ["S", 0.8496, 0.3095, 0.0058], ["S", 0.8497, 0.3098, 0.127], ["W", 0.3496, 0.9768, 0.0673], ["S", 0.017, 0.6433, 0.0057], ["S", 0.0175, 0.6427, 0.1264], ["W", 0.1828, 0.1431, 0.0668], ["S", 0.8498, 0.8099, 0.0059], ["S", 0.8496, 0.8105, 0.1268], ["W", 0.3497, 0.4762, 0.0667], ["S", 0.0169, 0.143, 0.0059], ["S", 0.0159, 0.1432, 0.1273], ["W", 0.517, 0.8105, 0.0669], ["S", 0.183, 0.476, 0.006], ["S", 0.1829, 0.476, 0.1271], ["W", 0.5164, 0.3101, 0.0666], ["S", 0.1836, 0.9769, 0.0063], ["S", 0.1821, 0.9762, 0.1275], ["W", 0.6831, 0.6429, 0.0665], ["S", 0.3492, 0.3092, 0.0062], ["S", 0.3497, 0.3099, 0.1274], ["W", 0.8498, 0.977, 0.0664], ["S", 0.5163, 0.6436, 0.0062], ["S", 0.5166, 0.6433, 0.1272], ["W", 0.6833, 0.1431, 0.0666], ["S", 0.3501, 0.811, 0.0074], ["S", 0.3498, 0.8095, 0.1277], ["W", 0.8497, 0.4763, 0.0663], ["S", 0.5159, 0.1429, 0.0064], ["S", 0.5172, 0.144, 0.1274], ["W", 0.0166, 0.8098, 0.0664], ["S", 0.6829, 0.4764, 0.0057], ["S", 0.6832, 0.4759, 0.1268], ["W", 0.0161, 0.3094, 0.0664], ["S", 0.6829, 0.9765, 0.0059], ["S", 0.6837, 0.977, 0.1273], ["O", 0.1481, 0.8217, 0.7264], ["Ga", 0.0016, 0.3259, 0.6474], ["O", 0.2941, 0.3276, 0.2876], ["Si", 0.8852, 0.6093, 0.3605], ["Si", 0.3852, 0.1412, 0.5326], ["Si", 0.6611, 0.3825, 0.5244], ["O", 0.8451, 0.2925, 0.6168], ["Ga", 0.0079, 0.1321, 0.8642], ["Si", 0.5837, 0.7727, 0.31], ["O", 0.3262, 0.691, 0.5968], ["O", 0.4309, 0.0428, 0.5659], ["O", 0.9816, 0.7778, 0.8043], ["O", 0.0017, 0.7515, 0.331], ["O", 0.806, 0.0797, 0.3607], ["O", 0.813, 0.4126, 0.4986], ["O", 0.1633, 0.814, 0.5937], ["O", 0.1711, 0.8481, 0.8799], ["Si", 0.3035, 0.8209, 0.8753], ["O", 0.5398, 0.4899, 0.238], ["O", 0.5216, 0.2527, 0.4982], ["O", 0.8394, 0.8365, 0.4955], ["O", 0.9698, 0.1664, 0.688], ["O", 0.8675, 0.6376, 0.2224], ["Si", 0.7211, 0.09, 0.3106], ["Si", 0.7206, 0.3624, 0.3513], ["O", 0.6559, 0.8667, 0.671], ["O", 0.0502, 0.9893, 0.7129], ["O", 0.08, 0.5449, 0.4572], ["O", 0.0636, 0.1473, 0.536], ["Si", 0.4895, 0.4083, 0.3895], ["Si", 0.2261, 0.2137, 0.335], ["O", 0.4546, 0.4691, 0.8868], ["O", 0.0593, 0.5409, 0.558], ["O", 0.2469, 0.0389, 0.5004], ["O", 1.0, 0.7177, 0.5117], ["Si", 0.0094, 0.0481, 0.6638], ["Si", 0.1877, 0.9837, 0.731], ["O", 0.9505, 0.9411, 0.3749], ["O", 0.4982, 0.1585, 0.7858], ["Si", 0.3896, 0.7725, 0.7677], ["O", 0.1881, 0.0484, 0.3269], ["Si", 0.0754, 0.9077, 0.3602], ["Si", 0.9438, 0.1456, 0.4986], ["Si", 0.7205, 0.8113, 0.6293], ["O", 0.3518, 0.3057, 0.8004], ["O", 0.8352, 0.6544, 0.4112], ["O", 0.945, 0.4403, 0.2542], ["O", 0.145, 0.15, 0.6303], ["Ga", 0.7192, 0.6156, 0.2583], ["O", 0.5952, 0.9273, 0.3009], ["O", 0.3201, 0.8147, 0.8135], ["Si", 0.2496, 0.6336, 0.4693], ["O", 0.5863, 0.7592, 0.3732], ["O", 0.4515, 0.9071, 0.7251], ["O", 0.5059, 0.5262, 0.4322], ["O", 0.7349, 0.4321, 0.6724], ["O", 0.8703, 0.1506, 0.8929], ["O", 0.1771, 0.2875, 0.8797], ["O", 0.3308, 0.2748, 0.3853], ["O", 0.2793, 0.7842, 0.4958], ["O", 0.6769, 0.2104, 0.3281], ["O", 0.6952, 0.6546, 0.6421], ["O", 0.0795, 0.2082, 0.348], ["O", 0.6048, 0.1585, 0.6666], ["O", 0.7838, 0.0317, 0.514], ["Si", 0.9699, 0.4435, 0.5008], ["O", 0.2682, 0.6162, 0.749], ["O", 0.3478, 0.6488, 0.4219], ["O", 0.7634, 0.1048, 0.7509], ["O", 0.0942, 0.4984, 0.6737], ["O", 0.0064, 0.5683, 0.7616], ["O", 0.8806, 0.4582, 0.3759], ["O", 0.7164, 0.7675, 0.2857], ["O", 0.9707, 0.3023, 0.5088], ["O", 0.1737, 0.3817, 0.5949], ["Si", 0.0283, 0.6839, 0.5712], ["O", 0.4363, 0.634, 0.2876], ["O", 0.5197, 0.4926, 0.3366], ["Si", 0.188, 0.2317, 0.5764], ["Si", 0.9974, 0.7073, 0.7518], ["Si", 0.7977, 0.596, 0.6592], ["O", 0.7573, 0.5117, 0.3163], ["Si", 0.0883, 0.9013, 0.8437], ["Ga", 0.165, 0.8657, 0.4755], ["Si", 0.706, 0.298, 0.6357], ["O", 0.6475, 0.3305, 0.5831], ["O", 0.3376, 0.2498, 0.5614], ["Si", 0.9483, 0.0872, 0.38], ["Ga", 0.8174, 0.6679, 0.4792], ["O", 0.3243, 0.0912, 0.7014], ["Si", 0.4374, 0.4832, 0.2834], ["O", 0.8922, 0.9262, 0.6286], ["O", 0.4459, 0.9484, 0.8992], ["O", 0.9756, 0.1329, 0.4398], ["O", 0.6585, 0.8077, 0.5722], ["O", 0.276, 0.675, 0.9012], ["Si", 0.5104, 0.6774, 0.4247], ["Si", 0.9318, 0.1812, 0.7545], ["O", 0.149, 0.8786, 0.4085], ["Ga", 0.4867, 0.0935, 0.7198], ["Si", 0.3762, 0.1732, 0.812], ["Ga", 0.3365, 0.8546, 0.5707], ["Si", 0.104, 0.5119, 0.7364], ["Ga", 0.6386, 0.9242, 0.7333], ["O", 0.8773, 0.6816, 0.7105], ["O", 0.0253, 0.3511, 0.7576], ["Si", 0.3311, 0.3221, 0.8645], ["O", 0.0238, 0.9755, 0.8756], ["O", 0.9912, 0.1122, 0.7922], ["O", 0.8978, 0.6228, 0.6085], ["O", 0.6006, 0.35, 0.3921], ["O", 0.3673, 0.1887, 0.8746], ["Si", 0.7138, 0.8598, 0.514], ["Si", 0.2219, 0.5432, 0.5713], ["O", 0.6763, 0.5342, 0.5174], ["O", 0.5383, 0.7806, 0.7789], ["O", 0.2721, 0.5392, 0.5133], ["O", 0.8119, 0.1469, 0.2588], ["O", 0.5793, 0.7768, 0.4753], ["O", 0.2139, 0.0193, 0.7964], ["H", 0.9236, 0.5088, 0.2384], ["H", 0.8585, 0.2481, 0.2522], ["H", 0.9375, 0.7346, 0.2166], ["H", 0.0448, 0.4792, 0.2501], ["H", 0.7782, 0.0686, 0.8902], ["H", 0.1901, 0.5882, 0.895], ["H", 0.447, 0.033, 0.9102], ["H", 0.4299, 0.531, 0.9043]]}, "definitions": "The barrier for holes is the channel's valence edge less the insulator's, and that for electrons is the insulator's conduction edge less the channel's. By our own rule, the glass's valence edge passes over one filled level for every 20 anions, which in oxides usually puts it 0.2 to 0.7 eV under the highest, and with nitrogen can put it further. Its conduction edge passes over up to as many empty levels that are spread over fewer than ten atoms.", "run_times": ["r²SCAN and HSE06 on the channel in our DFT code, 2 runs (3 to 12 atoms): 22 to 28 s each on 16 vCPUs (AMD EPYC, Intel Xeon).", "melt, quench and vibrations of the glass with PET-MAD, 6 runs (116 atoms): 928 to 2,333 s each on 4 vCPUs (AMD EPYC, Intel Xeon).", "r²SCAN relaxation of the glass in our DFT code, 6 runs (116 atoms): 116 to 770 s each on 16 vCPUs (AMD EPYC, Intel Xeon).", "levels of the glass in our DFT code, once with HSE06 and twice with dielectric-dependent PBE0, 6 runs (116 atoms): 387 to 1,150 s each on 16 vCPUs (AMD EPYC, Intel Xeon).", "melt and quench of the film with PET-MAD, 16 runs (128 atoms): 1,965 to 2,548 s each on 4 vCPUs (AMD EPYC).", "relaxation of the sheet on the film with PET-MAD and D3, 16 runs (164 atoms): 379 to 715 s each on 4 vCPUs (AMD EPYC).", "r²SCAN+rVV10 relaxation of the stack in our DFT code, 16 runs (164 atoms): 47 to 336 s each on 16 vCPUs (AMD EPYC, Intel Xeon)."]}